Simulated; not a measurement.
{"material": "amorphous Y₀.₇Ba₀.₃O₁.₃₅ on GaN", "family": "amorphous insulators on GaN and silicon carbide", "design": {"channel": "GaN", "host": "Y", "guest": "Ba", "share": 0.3, "nitrogen": 0}, "what": "one periodic stack of amorphous Y₀.₇Ba₀.₃O₁.₃₅ and GaN(0001), with two interfaces", "formula": "Ba13Ga120Y30H18N120O67", "method": "Quenched from the melt with the learned potential PET-MAD, and partly relaxed in r²SCAN with the channel's inner planes held. The barriers use this stack's line-up, HSE06 edges for the channel, and dielectric-dependent PBE0 edges for the vibrating glass. The channel is two mirrored halves, whose backs are capped with hydrogen and face each other across a gap.", "check_against_measurements": {"summary": "Barriers for holes were compared with 18 photoemission values from three groups, mostly of simple oxides on GaN. A change of insulator within one group's values was 0.63 eV off, against 1.03 eV for predicting no change, but among the metal oxides alone it was hardly better than predicting no change. Barriers for electrons failed the same check (1.6 eV off, no better than no change), and oxynitrides, the interface's own dipole and the other properties are unchecked.", "properties": {"barrier for holes": {"bar": "missed, with an error in a change of 0.63 eV, where 0.5 was allowed and predicting no change gives 1.03", "least_change_taken_as_resolved": "0.65 eV"}}, "failed": {"barrier for electrons": "an error in a change of 1.63 eV, against a bar of 0.50 and 1.60 for predicting no change"}}, "known_limit": "Against 12 measured cases on GaN and SiC, ten of this method's conduction edges were within about 0.8 eV, as often high as low. MgO's was about 3 eV too low, and that of an oxide of Al and Ti 1.5 eV too high. So a change in the barrier for electrons between insulators was no better than predicting none.", "caveats": ["By our own rule, a cell is partly crystallised if its cations' strongest Bragg peak is over half a perfect crystal's. Glassy ones have 0.15 to 0.4 of it, and some lie between.", "The hybrid's gaps of these glasses can miss those of real films by about 2 eV either way. Silica's is 9.9 eV against a measured 8.9 (Afanas'ev and Stesmans, 2000), and MgO's barriers on GaN are 2.3 eV for holes and 0.1 for electrons, against a measured 1.2 and 2.8 (Supardan and colleagues, 2019)."], "quench_ps": 13.8, "partly_crystallised": false, "strongest_bragg_peak_of_the_cations": 0.362, "barriers_ev": {"electrons": 0.828, "holes": 1.173}, "r2scan_gap_at_one_k_point_ev": 2.419, "largest_force_left_ev_angstrom": 0.105, "structure_from_learned_potential": {"lattice_angstrom": [[9.567, 5.524, 0.0], [-9.567, 5.524, 0.0], [0.0, 0.0, 50.475]], "sites_fractional": [["Ga", 0.0101, 0.5035, 0.5567], ["Ga", 0.1663, 0.834, 0.557], ["Ga", 0.0063, 0.9987, 0.5547], ["Ga", 0.1581, 0.325, 0.555], ["Ga", 0.3415, 0.676, 0.5552], ["Ga", 0.3356, 0.1675, 0.548], ["Ga", 0.4944, 0.5041, 0.559], ["Ga", 0.6826, 0.8489, 0.5559], ["Ga", 0.5046, 0.0039, 0.5564], ["Ga", 0.6647, 0.3324, 0.5576], ["Ga", 0.8354, 0.6705, 0.5576], ["Ga", 0.8325, 0.1757, 0.5557], ["N", 0.1723, 0.6722, 0.5432], ["N", 0.3342, 0.9993, 0.5429], ["N", 0.1692, 0.1667, 0.5415], ["N", 0.3283, 0.499, 0.544], ["N", 0.51, 0.8403, 0.543], ["N", 0.501, 0.3402, 0.5442], ["N", 0.666, 0.6689, 0.545], ["N", 0.8451, 0.0126, 0.5426], ["N", 0.665, 0.1704, 0.5425], ["N", 0.8358, 0.5008, 0.5452], ["N", 0.001, 0.831, 0.5425], ["N", 0.9996, 0.3363, 0.5421], ["Ga", 0.1669, 0.6669, 0.5047], ["Ga", 0.3332, 0.9972, 0.5037], ["Ga", 0.165, 0.1666, 0.503], ["Ga", 0.3329, 0.4999, 0.505], ["Ga", 0.5017, 0.8343, 0.5045], ["Ga", 0.503, 0.3371, 0.5042], ["Ga", 0.6668, 0.667, 0.5055], ["Ga", 0.8346, 0.0019, 0.5043], ["Ga", 0.6666, 0.1673, 0.5044], ["Ga", 0.8343, 0.5004, 0.5057], ["Ga", 0.9999, 0.8322, 0.5044], ["Ga", 0.9994, 0.3338, 0.5041], ["N", 0.0, 0.5, 0.4917], ["N", 0.1667, 0.8333, 0.4917], ["N", 0.0, 0.0, 0.4917], ["N", 0.1667, 0.3333, 0.4917], ["N", 0.3333, 0.6667, 0.4917], ["N", 0.3333, 0.1667, 0.4917], ["N", 0.5, 0.5, 0.4917], ["N", 0.6667, 0.8333, 0.4917], ["N", 0.5, 0.0, 0.4917], ["N", 0.6667, 0.3333, 0.4917], ["N", 0.8333, 0.6667, 0.4917], ["N", 0.8333, 0.1667, 0.4917], ["Ga", 0.0, 0.5, 0.453], ["Ga", 0.1667, 0.8333, 0.453], ["Ga", 0.0, 0.0, 0.453], ["Ga", 0.1667, 0.3333, 0.453], ["Ga", 0.3333, 0.6667, 0.453], ["Ga", 0.3333, 0.1667, 0.453], ["Ga", 0.5, 0.5, 0.453], ["Ga", 0.6667, 0.8333, 0.453], ["Ga", 0.5, 0.0, 0.453], ["Ga", 0.6667, 0.3333, 0.453], ["Ga", 0.8333, 0.6667, 0.453], ["Ga", 0.8333, 0.1667, 0.453], ["N", 0.1667, 0.6667, 0.4403], ["N", 0.3333, 1.0, 0.4403], ["N", 0.1667, 0.1667, 0.4403], ["N", 0.3333, 0.5, 0.4403], ["N", 0.5, 0.8333, 0.4403], ["N", 0.5, 0.3333, 0.4403], ["N", 0.6667, 0.6667, 0.4403], ["N", 0.8333, 1.0, 0.4403], ["N", 0.6667, 0.1667, 0.4403], ["N", 0.8333, 0.5, 0.4403], ["N", 0.0, 0.8333, 0.4403], ["N", 1.0, 0.3333, 0.4403], ["Ga", 0.1667, 0.6667, 0.4015], ["Ga", 0.3333, 1.0, 0.4015], ["Ga", 0.1667, 0.1667, 0.4015], ["Ga", 0.3333, 0.5, 0.4015], ["Ga", 0.5, 0.8333, 0.4015], ["Ga", 0.5, 0.3333, 0.4015], ["Ga", 0.6667, 0.6667, 0.4015], ["Ga", 0.8333, 1.0, 0.4015], ["Ga", 0.6667, 0.1667, 0.4015], ["Ga", 0.8333, 0.5, 0.4015], ["Ga", 0.0, 0.8333, 0.4015], ["Ga", 1.0, 0.3333, 0.4015], ["N", 0.0, 0.5, 0.3888], ["N", 0.1667, 0.8333, 0.3888], ["N", 0.0, 0.0, 0.3888], ["N", 0.1667, 0.3333, 0.3888], ["N", 0.3333, 0.6667, 0.3888], ["N", 0.3333, 0.1667, 0.3888], ["N", 0.5, 0.5, 0.3888], ["N", 0.6667, 0.8333, 0.3888], ["N", 0.5, 0.0, 0.3888], ["N", 0.6667, 0.3333, 0.3888], ["N", 0.8333, 0.6667, 0.3888], ["N", 0.8333, 0.1667, 0.3888], ["Ga", 0.0, 0.5, 0.3501], ["Ga", 0.1667, 0.8333, 0.3501], ["Ga", 0.0, 0.0, 0.3501], ["Ga", 0.1667, 0.3333, 0.3501], ["Ga", 0.3333, 0.6667, 0.3501], ["Ga", 0.3333, 0.1667, 0.3501], ["Ga", 0.5, 0.5, 0.3501], ["Ga", 0.6667, 0.8333, 0.3501], ["Ga", 0.5, 0.0, 0.3501], ["Ga", 0.6667, 0.3333, 0.3501], ["Ga", 0.8333, 0.6667, 0.3501], ["Ga", 0.8333, 0.1667, 0.3501], ["N", 0.1667, 0.6667, 0.3374], ["N", 0.3333, 1.0, 0.3374], ["N", 0.1667, 0.1667, 0.3374], ["N", 0.3333, 0.5, 0.3374], ["N", 0.5, 0.8333, 0.3374], ["N", 0.5, 0.3333, 0.3374], ["N", 0.6667, 0.6667, 0.3374], ["N", 0.8333, 1.0, 0.3374], ["N", 0.6667, 0.1667, 0.3374], ["N", 0.8333, 0.5, 0.3374], ["N", 0.0, 0.8333, 0.3374], ["N", 1.0, 0.3333, 0.3374], ["H", 0.3333, 1.0, 0.3172], ["H", 0.1667, 0.1667, 0.3172], ["H", 0.3333, 0.5, 0.3172], ["H", 0.5, 0.8333, 0.3172], ["H", 0.6667, 0.6667, 0.3172], ["H", 0.6667, 0.1667, 0.3172], ["H", 0.8333, 0.5, 0.3172], ["H", 0.0, 0.8333, 0.3172], ["H", 1.0, 0.3333, 0.3172], ["Ga", 0.0075, 0.5105, 0.9989], ["Ga", 0.1617, 0.84, 0.0017], ["Ga", 0.0012, 0.0019, 0.9998], ["Ga", 0.1627, 0.3367, 0.0013], ["Ga", 0.3381, 0.6674, 0.0007], ["Ga", 0.3317, 0.1682, 0.0106], ["Ga", 0.492, 0.4952, 0.9997], ["Ga", 0.6669, 0.8264, 0.9972], ["Ga", 0.4938, 0.9953, 0.9964], ["Ga", 0.6639, 0.3334, 0.9969], ["Ga", 0.8343, 0.6665, 0.9999], ["Ga", 0.8302, 0.1672, 0.9995], ["N", 0.1715, 0.6749, 0.0128], ["N", 0.3347, 0.0016, 0.0138], ["N", 0.1646, 0.1694, 0.0142], ["N", 0.3313, 0.4991, 0.014], ["N", 0.5052, 0.8369, 0.0117], ["N", 0.5018, 0.3342, 0.0132], ["N", 0.6626, 0.6604, 0.0123], ["N", 0.8312, 0.9992, 0.0114], ["N", 0.6595, 0.1642, 0.0108], ["N", 0.8326, 0.4976, 0.0117], ["N", 0.9946, 0.8349, 0.0141], ["N", 0.9952, 0.3367, 0.0129], ["Ga", 0.1671, 0.6668, 0.0513], ["Ga", 0.3344, 0.9971, 0.0526], ["Ga", 0.1632, 0.1667, 0.0529], ["Ga", 0.3335, 0.5002, 0.0519], ["Ga", 0.5018, 0.8345, 0.0504], ["Ga", 0.5044, 0.3372, 0.0523], ["Ga", 0.6666, 0.6668, 0.0508], ["Ga", 0.8321, 0.9994, 0.0505], ["Ga", 0.6651, 0.1662, 0.05], ["Ga", 0.8336, 0.4995, 0.0505], ["Ga", 0.9987, 0.8333, 0.0519], ["Ga", 0.9984, 0.334, 0.0513], ["N", 0.0, 0.5, 0.0641], ["N", 0.1667, 0.8333, 0.0641], ["N", 0.0, 0.0, 0.0641], ["N", 0.1667, 0.3333, 0.0641], ["N", 0.3333, 0.6667, 0.0641], ["N", 0.3333, 0.1667, 0.0641], ["N", 0.5, 0.5, 0.0641], ["N", 0.6667, 0.8333, 0.0641], ["N", 0.5, 0.0, 0.0641], ["N", 0.6667, 0.3333, 0.0641], ["N", 0.8333, 0.6667, 0.0641], ["N", 0.8333, 0.1667, 0.0641], ["Ga", 0.0, 0.5, 0.1029], ["Ga", 0.1667, 0.8333, 0.1029], ["Ga", 0.0, 0.0, 0.1029], ["Ga", 0.1667, 0.3333, 0.1029], ["Ga", 0.3333, 0.6667, 0.1029], ["Ga", 0.3333, 0.1667, 0.1029], ["Ga", 0.5, 0.5, 0.1029], ["Ga", 0.6667, 0.8333, 0.1029], ["Ga", 0.5, 0.0, 0.1029], ["Ga", 0.6667, 0.3333, 0.1029], ["Ga", 0.8333, 0.6667, 0.1029], ["Ga", 0.8333, 0.1667, 0.1029], ["N", 0.1667, 0.6667, 0.1156], ["N", 0.3333, 1.0, 0.1156], ["N", 0.1667, 0.1667, 0.1156], ["N", 0.3333, 0.5, 0.1156], ["N", 0.5, 0.8333, 0.1156], ["N", 0.5, 0.3333, 0.1156], ["N", 0.6667, 0.6667, 0.1156], ["N", 0.8333, 1.0, 0.1156], ["N", 0.6667, 0.1667, 0.1156], ["N", 0.8333, 0.5, 0.1156], ["N", 0.0, 0.8333, 0.1156], ["N", 1.0, 0.3333, 0.1156], ["Ga", 0.1667, 0.6667, 0.1544], ["Ga", 0.3333, 1.0, 0.1544], ["Ga", 0.1667, 0.1667, 0.1544], ["Ga", 0.3333, 0.5, 0.1544], ["Ga", 0.5, 0.8333, 0.1544], ["Ga", 0.5, 0.3333, 0.1544], ["Ga", 0.6667, 0.6667, 0.1544], ["Ga", 0.8333, 1.0, 0.1544], ["Ga", 0.6667, 0.1667, 0.1544], ["Ga", 0.8333, 0.5, 0.1544], ["Ga", 0.0, 0.8333, 0.1544], ["Ga", 1.0, 0.3333, 0.1544], ["N", 0.0, 0.5, 0.167], ["N", 0.1667, 0.8333, 0.167], ["N", 0.0, 0.0, 0.167], ["N", 0.1667, 0.3333, 0.167], ["N", 0.3333, 0.6667, 0.167], ["N", 0.3333, 0.1667, 0.167], ["N", 0.5, 0.5, 0.167], ["N", 0.6667, 0.8333, 0.167], ["N", 0.5, 0.0, 0.167], ["N", 0.6667, 0.3333, 0.167], ["N", 0.8333, 0.6667, 0.167], ["N", 0.8333, 0.1667, 0.167], ["Ga", 0.0, 0.5, 0.2058], ["Ga", 0.1667, 0.8333, 0.2058], ["Ga", 0.0, 0.0, 0.2058], ["Ga", 0.1667, 0.3333, 0.2058], ["Ga", 0.3333, 0.6667, 0.2058], ["Ga", 0.3333, 0.1667, 0.2058], ["Ga", 0.5, 0.5, 0.2058], ["Ga", 0.6667, 0.8333, 0.2058], ["Ga", 0.5, 0.0, 0.2058], ["Ga", 0.6667, 0.3333, 0.2058], ["Ga", 0.8333, 0.6667, 0.2058], ["Ga", 0.8333, 0.1667, 0.2058], ["N", 0.1667, 0.6667, 0.2185], ["N", 0.3333, 1.0, 0.2185], ["N", 0.1667, 0.1667, 0.2185], ["N", 0.3333, 0.5, 0.2185], ["N", 0.5, 0.8333, 0.2185], ["N", 0.5, 0.3333, 0.2185], ["N", 0.6667, 0.6667, 0.2185], ["N", 0.8333, 1.0, 0.2185], ["N", 0.6667, 0.1667, 0.2185], ["N", 0.8333, 0.5, 0.2185], ["N", 0.0, 0.8333, 0.2185], ["N", 1.0, 0.3333, 0.2185], ["H", 0.3333, 1.0, 0.2387], ["H", 0.1667, 0.1667, 0.2387], ["H", 0.3333, 0.5, 0.2387], ["H", 0.5, 0.8333, 0.2387], ["H", 0.6667, 0.6667, 0.2387], ["H", 0.6667, 0.1667, 0.2387], ["H", 0.8333, 0.5, 0.2387], ["H", 0.0, 0.8333, 0.2387], ["H", 1.0, 0.3333, 0.2387], ["O", 0.6569, 0.3379, 0.96], ["O", 0.2066, 0.2687, 0.9161], ["Y", 0.4161, 0.6631, 0.8841], ["Ba", 0.0725, 0.2422, 0.8751], ["Y", 0.0213, 0.8456, 0.6201], ["Y", 0.2188, 0.4842, 0.6102], ["O", 0.6783, 0.6673, 0.8438], ["O", 0.475, 0.6425, 0.7312], ["Ba", 0.0908, 0.1867, 0.7465], ["Ba", 0.7164, 0.8582, 0.8073], ["Y", 0.9322, 0.0938, 0.6092], ["O", 0.2781, 0.7253, 0.6994], ["O", 0.3445, 0.6575, 0.9649], ["O", 0.1894, 0.1983, 0.6994], ["O", 0.465, 0.5085, 0.5952], ["Y", 0.0811, 0.9141, 0.8291], ["O", 0.8261, 0.6857, 0.9077], ["O", 0.0322, 0.9955, 0.5904], ["O", 0.4028, 0.2995, 0.7477], ["Y", 0.7239, 0.9118, 0.6677], ["Y", 0.4721, 0.514, 0.832], ["O", 0.9021, 0.9779, 0.9133], ["O", 0.9777, 0.9069, 0.7414], ["Ba", 0.0703, 0.9201, 0.6926], ["Ba", 0.0313, 0.6384, 0.8865], ["Ba", 0.4445, 0.3074, 0.6291], ["O", 0.8174, 0.1847, 0.592], ["O", 0.0343, 0.029, 0.9643], ["O", 0.329, 0.017, 0.7086], ["O", 0.263, 0.7761, 0.7618], ["O", 0.6577, 0.922, 0.7564], ["O", 0.7429, 0.3599, 0.6455], ["Y", 0.4307, 0.1896, 0.781], ["Y", 0.0059, 0.1713, 0.9385], ["Ba", 0.3391, 0.1306, 0.9434], ["O", 0.7318, 0.8883, 0.5917], ["O", 0.4975, 0.5814, 0.9119], ["O", 0.6277, 0.2314, 0.7068], ["Y", 0.7438, 0.5887, 0.6715], ["Ba", 0.216, 0.6178, 0.8028], ["O", 0.1609, 0.8745, 0.9666], ["O", 0.8902, 0.5385, 0.6968], ["O", 0.612, 0.8567, 0.8817], ["O", 0.9672, 0.9962, 0.6479], ["O", 0.2388, 0.3566, 0.6429], ["Y", 0.3387, 0.8525, 0.6186], ["Y", 0.7929, 0.8269, 0.8795], ["O", 0.4818, 0.3737, 0.8036], ["O", 0.2117, 0.437, 0.768], ["Y", 0.9831, 0.8486, 0.9376], ["O", 0.4504, 0.9713, 0.9603], ["O", 0.2984, 0.4992, 0.854], ["O", 0.9326, 0.8237, 0.799], ["Y", 0.1043, 0.6359, 0.668], ["Y", 0.2358, 0.7523, 0.946], ["O", 0.6407, 0.6933, 0.6492], ["Y", 0.5652, 0.7277, 0.6126], ["O", 0.0561, 0.417, 0.6792], ["O", 0.8309, 0.1779, 0.9627], ["O", 0.4636, 0.6427, 0.8018], ["Y", 0.418, 0.9528, 0.678], ["Y", 0.3075, 0.4797, 0.9389], ["Y", 0.7357, 0.7936, 0.7371], ["O", 0.6787, 0.6245, 0.7643], ["Ba", 0.0887, 0.5161, 0.7335], ["O", 0.2603, 0.6396, 0.6413], ["O", 0.0353, 0.5029, 0.5933], ["O", 0.6504, 0.3277, 0.5939], ["Y", 0.6877, 0.1169, 0.7361], ["Y", 0.8193, 0.314, 0.6816], ["Y", 0.4188, 0.2404, 0.7067], ["O", 0.0566, 0.7136, 0.8386], ["O", 0.8328, 0.146, 0.6539], ["O", 0.5932, 0.9399, 0.7015], ["Y", 0.4391, 0.5066, 0.766], ["O", 0.78, 0.7779, 0.6956], ["O", 0.9597, 0.9803, 0.8522], ["O", 0.4658, 0.4582, 0.9638], ["O", 0.6234, 0.2101, 0.7679], ["O", 0.2549, 0.6335, 0.9111], ["O", 0.1184, 0.2809, 0.5903], ["O", 0.8518, 0.6762, 0.5939], ["O", 0.9643, 0.5976, 0.7694], ["Y", 0.6525, 0.1437, 0.622], ["O", 0.9281, 0.6507, 0.6447], ["O", 0.6722, 0.7952, 0.9613], ["O", 0.1487, 0.3339, 0.9659], ["O", 0.5289, 0.4228, 0.6804], ["Ba", 0.7397, 0.4566, 0.7414], ["O", 0.032, 0.5428, 0.9623], ["Y", 0.8563, 0.3679, 0.9441], ["Y", 0.6555, 0.6037, 0.9415], ["Ba", 0.3923, 0.5664, 0.6791], ["O", 0.1735, 0.839, 0.5933], ["O", 0.8478, 0.6731, 0.9639], ["Ba", 0.8062, 0.5686, 0.8089], ["Y", 0.8508, 0.4933, 0.611], ["O", 0.3648, 0.6955, 0.5918], ["O", 0.1553, 0.8486, 0.9147], ["O", 0.8982, 0.2424, 0.7249], ["O", 0.9295, 0.2995, 0.9111], ["O", 0.5537, 0.8933, 0.6409], ["O", 0.2019, 0.8577, 0.6532], ["Ba", 0.6432, 0.9556, 0.9311], ["Y", 0.4254, 0.8044, 0.7345], ["O", 0.4979, 0.0089, 0.592], ["Y", 0.0727, 0.2341, 0.6685], ["Y", 0.083, 0.828, 0.767], ["O", 0.2306, 0.0099, 0.7948], ["O", 0.4615, 0.0898, 0.6444]]}, "structure_after_r2scan": {"lattice_angstrom": [[9.567, 5.524, 0.0], [-9.567, 5.524, 0.0], [0.0, 0.0, 50.475]], "sites_fractional": [["Ga", 0.0086, 0.5008, 0.5566], ["Ga", 0.1648, 0.8313, 0.557], ["Ga", 0.0048, 0.9958, 0.555], ["Ga", 0.1564, 0.3218, 0.5545], ["Ga", 0.3397, 0.6726, 0.5551], ["Ga", 0.3344, 0.1653, 0.5485], ["Ga", 0.4923, 0.5001, 0.5587], ["Ga", 0.681, 0.8463, 0.5562], ["Ga", 0.5026, 0.0007, 0.5566], ["Ga", 0.6629, 0.3289, 0.5575], ["Ga", 0.8335, 0.6671, 0.5575], ["Ga", 0.8314, 0.1729, 0.556], ["N", 0.171, 0.6697, 0.5432], ["N", 0.3329, 0.9972, 0.543], ["N", 0.1677, 0.1632, 0.5415], ["N", 0.3267, 0.4961, 0.5438], ["N", 0.5085, 0.8376, 0.5431], ["N", 0.5, 0.3374, 0.544], ["N", 0.6644, 0.6664, 0.545], ["N", 0.8438, 0.01, 0.5429], ["N", 0.6636, 0.167, 0.5427], ["N", 0.8345, 0.4979, 0.5451], ["N", 0.9993, 0.8284, 0.5426], ["N", 0.9976, 0.3337, 0.542], ["Ga", 0.1668, 0.6666, 0.5048], ["Ga", 0.3332, 0.9971, 0.5039], ["Ga", 0.1649, 0.1662, 0.5031], ["Ga", 0.3327, 0.4997, 0.505], ["Ga", 0.5017, 0.8341, 0.5047], ["Ga", 0.5026, 0.3366, 0.5043], ["Ga", 0.6666, 0.6668, 0.5056], ["Ga", 0.8345, 0.0017, 0.5045], ["Ga", 0.6665, 0.1668, 0.5046], ["Ga", 0.8341, 0.5, 0.5057], ["Ga", 0.9997, 0.832, 0.5045], ["Ga", 0.9989, 0.3335, 0.5041], ["N", 0.0, 0.5, 0.4917], ["N", 0.1667, 0.8333, 0.4917], ["N", 0.0, 0.0, 0.4917], ["N", 0.1667, 0.3333, 0.4917], ["N", 0.3333, 0.6667, 0.4917], ["N", 0.3333, 0.1667, 0.4917], ["N", 0.5, 0.5, 0.4917], ["N", 0.6667, 0.8333, 0.4917], ["N", 0.5, 0.0, 0.4917], ["N", 0.6667, 0.3333, 0.4917], ["N", 0.8333, 0.6667, 0.4917], ["N", 0.8333, 0.1667, 0.4917], ["Ga", 0.0, 0.5, 0.453], ["Ga", 0.1667, 0.8333, 0.453], ["Ga", 0.0, 0.0, 0.453], ["Ga", 0.1667, 0.3333, 0.453], ["Ga", 0.3333, 0.6667, 0.453], ["Ga", 0.3333, 0.1667, 0.453], ["Ga", 0.5, 0.5, 0.453], ["Ga", 0.6667, 0.8333, 0.453], ["Ga", 0.5, 0.0, 0.453], ["Ga", 0.6667, 0.3333, 0.453], ["Ga", 0.8333, 0.6667, 0.453], ["Ga", 0.8333, 0.1667, 0.453], ["N", 0.1667, 0.6667, 0.4403], ["N", 0.3333, 1.0, 0.4403], ["N", 0.1667, 0.1667, 0.4403], ["N", 0.3333, 0.5, 0.4403], ["N", 0.5, 0.8333, 0.4403], ["N", 0.5, 0.3333, 0.4403], ["N", 0.6667, 0.6667, 0.4403], ["N", 0.8333, 1.0, 0.4403], ["N", 0.6667, 0.1667, 0.4403], ["N", 0.8333, 0.5, 0.4403], ["N", 0.0, 0.8333, 0.4403], ["N", 1.0, 0.3333, 0.4403], ["Ga", 0.1667, 0.6667, 0.4015], ["Ga", 0.3333, 1.0, 0.4015], ["Ga", 0.1667, 0.1667, 0.4015], ["Ga", 0.3333, 0.5, 0.4015], ["Ga", 0.5, 0.8333, 0.4015], ["Ga", 0.5, 0.3333, 0.4015], ["Ga", 0.6667, 0.6667, 0.4015], ["Ga", 0.8333, 1.0, 0.4015], ["Ga", 0.6667, 0.1667, 0.4015], ["Ga", 0.8333, 0.5, 0.4015], ["Ga", 0.0, 0.8333, 0.4015], ["Ga", 1.0, 0.3333, 0.4015], ["N", 0.0, 0.5, 0.3888], ["N", 0.1667, 0.8333, 0.3888], ["N", 0.0, 0.0, 0.3888], ["N", 0.1667, 0.3333, 0.3888], ["N", 0.3333, 0.6667, 0.3888], ["N", 0.3333, 0.1667, 0.3888], ["N", 0.5, 0.5, 0.3888], ["N", 0.6667, 0.8333, 0.3888], ["N", 0.5, 0.0, 0.3888], ["N", 0.6667, 0.3333, 0.3888], ["N", 0.8333, 0.6667, 0.3888], ["N", 0.8333, 0.1667, 0.3888], ["Ga", 0.0, 0.5, 0.3501], ["Ga", 0.1667, 0.8333, 0.3501], ["Ga", 0.0, 0.0, 0.3501], ["Ga", 0.1667, 0.3333, 0.3501], ["Ga", 0.3333, 0.6667, 0.3501], ["Ga", 0.3333, 0.1667, 0.3501], ["Ga", 0.5, 0.5, 0.3501], ["Ga", 0.6667, 0.8333, 0.3501], ["Ga", 0.5, 0.0, 0.3501], ["Ga", 0.6667, 0.3333, 0.3501], ["Ga", 0.8333, 0.6667, 0.3501], ["Ga", 0.8333, 0.1667, 0.3501], ["N", 0.1667, 0.6667, 0.3374], ["N", 0.3333, 1.0, 0.3374], ["N", 0.1667, 0.1667, 0.3374], ["N", 0.3333, 0.5, 0.3374], ["N", 0.5, 0.8333, 0.3374], ["N", 0.5, 0.3333, 0.3374], ["N", 0.6667, 0.6667, 0.3374], ["N", 0.8333, 1.0, 0.3374], ["N", 0.6667, 0.1667, 0.3374], ["N", 0.8333, 0.5, 0.3374], ["N", 0.0, 0.8333, 0.3374], ["N", 1.0, 0.3333, 0.3374], ["H", 0.3333, 1.0, 0.3172], ["H", 0.1667, 0.1667, 0.3172], ["H", 0.3333, 0.5, 0.3172], ["H", 0.5, 0.8333, 0.3172], ["H", 0.6667, 0.6667, 0.3172], ["H", 0.6667, 0.1667, 0.3172], ["H", 0.8333, 0.5, 0.3172], ["H", 0.0, 0.8333, 0.3172], ["H", 1.0, 0.3333, 0.3172], ["Ga", 0.008, 0.5074, 0.9987], ["Ga", 0.1609, 0.8352, 0.0013], ["Ga", 0.0007, 0.999, 0.9996], ["Ga", 0.1644, 0.3349, 0.0014], ["Ga", 0.3363, 0.6666, 0.0005], ["Ga", 0.3305, 0.1642, 0.0112], ["Ga", 0.4928, 0.4951, 0.9995], ["Ga", 0.6667, 0.827, 0.997], ["Ga", 0.4957, 0.9959, 0.9963], ["Ga", 0.6652, 0.3323, 0.9973], ["Ga", 0.8352, 0.6654, 0.9994], ["Ga", 0.8321, 0.1662, 0.9996], ["N", 0.1702, 0.6715, 0.013], ["N", 0.3343, 0.9982, 0.0135], ["N", 0.164, 0.1666, 0.0143], ["N", 0.3325, 0.4991, 0.0138], ["N", 0.5046, 0.8361, 0.0115], ["N", 0.501, 0.3324, 0.0128], ["N", 0.6634, 0.6604, 0.0119], ["N", 0.8317, 0.9979, 0.0115], ["N", 0.6614, 0.1636, 0.0109], ["N", 0.8332, 0.4966, 0.0116], ["N", 0.9953, 0.833, 0.0139], ["N", 0.9972, 0.3348, 0.0129], ["Ga", 0.1668, 0.6663, 0.0513], ["Ga", 0.3342, 0.9959, 0.0524], ["Ga", 0.1627, 0.1665, 0.0529], ["Ga", 0.3337, 0.5005, 0.0517], ["Ga", 0.5017, 0.8343, 0.0503], ["Ga", 0.5045, 0.3373, 0.0522], ["Ga", 0.6669, 0.667, 0.0505], ["Ga", 0.8321, 0.9992, 0.0504], ["Ga", 0.6654, 0.1659, 0.0501], ["Ga", 0.8339, 0.4997, 0.0504], ["Ga", 0.9987, 0.833, 0.0517], ["Ga", 0.9987, 0.334, 0.0512], ["N", 0.0, 0.5, 0.0641], ["N", 0.1667, 0.8333, 0.0641], ["N", 0.0, 0.0, 0.0641], ["N", 0.1667, 0.3333, 0.0641], ["N", 0.3333, 0.6667, 0.0641], ["N", 0.3333, 0.1667, 0.0641], ["N", 0.5, 0.5, 0.0641], ["N", 0.6667, 0.8333, 0.0641], ["N", 0.5, 0.0, 0.0641], ["N", 0.6667, 0.3333, 0.0641], ["N", 0.8333, 0.6667, 0.0641], ["N", 0.8333, 0.1667, 0.0641], ["Ga", 0.0, 0.5, 0.1029], ["Ga", 0.1667, 0.8333, 0.1029], ["Ga", 0.0, 0.0, 0.1029], ["Ga", 0.1667, 0.3333, 0.1029], ["Ga", 0.3333, 0.6667, 0.1029], ["Ga", 0.3333, 0.1667, 0.1029], ["Ga", 0.5, 0.5, 0.1029], ["Ga", 0.6667, 0.8333, 0.1029], ["Ga", 0.5, 0.0, 0.1029], ["Ga", 0.6667, 0.3333, 0.1029], ["Ga", 0.8333, 0.6667, 0.1029], ["Ga", 0.8333, 0.1667, 0.1029], ["N", 0.1667, 0.6667, 0.1156], ["N", 0.3333, 1.0, 0.1156], ["N", 0.1667, 0.1667, 0.1156], ["N", 0.3333, 0.5, 0.1156], ["N", 0.5, 0.8333, 0.1156], ["N", 0.5, 0.3333, 0.1156], ["N", 0.6667, 0.6667, 0.1156], ["N", 0.8333, 1.0, 0.1156], ["N", 0.6667, 0.1667, 0.1156], ["N", 0.8333, 0.5, 0.1156], ["N", 0.0, 0.8333, 0.1156], ["N", 1.0, 0.3333, 0.1156], ["Ga", 0.1667, 0.6667, 0.1544], ["Ga", 0.3333, 1.0, 0.1544], ["Ga", 0.1667, 0.1667, 0.1544], ["Ga", 0.3333, 0.5, 0.1544], ["Ga", 0.5, 0.8333, 0.1544], ["Ga", 0.5, 0.3333, 0.1544], ["Ga", 0.6667, 0.6667, 0.1544], ["Ga", 0.8333, 1.0, 0.1544], ["Ga", 0.6667, 0.1667, 0.1544], ["Ga", 0.8333, 0.5, 0.1544], ["Ga", 0.0, 0.8333, 0.1544], ["Ga", 1.0, 0.3333, 0.1544], ["N", 0.0, 0.5, 0.167], ["N", 0.1667, 0.8333, 0.167], ["N", 0.0, 0.0, 0.167], ["N", 0.1667, 0.3333, 0.167], ["N", 0.3333, 0.6667, 0.167], ["N", 0.3333, 0.1667, 0.167], ["N", 0.5, 0.5, 0.167], ["N", 0.6667, 0.8333, 0.167], ["N", 0.5, 0.0, 0.167], ["N", 0.6667, 0.3333, 0.167], ["N", 0.8333, 0.6667, 0.167], ["N", 0.8333, 0.1667, 0.167], ["Ga", 0.0, 0.5, 0.2058], ["Ga", 0.1667, 0.8333, 0.2058], ["Ga", 0.0, 0.0, 0.2058], ["Ga", 0.1667, 0.3333, 0.2058], ["Ga", 0.3333, 0.6667, 0.2058], ["Ga", 0.3333, 0.1667, 0.2058], ["Ga", 0.5, 0.5, 0.2058], ["Ga", 0.6667, 0.8333, 0.2058], ["Ga", 0.5, 0.0, 0.2058], ["Ga", 0.6667, 0.3333, 0.2058], ["Ga", 0.8333, 0.6667, 0.2058], ["Ga", 0.8333, 0.1667, 0.2058], ["N", 0.1667, 0.6667, 0.2185], ["N", 0.3333, 1.0, 0.2185], ["N", 0.1667, 0.1667, 0.2185], ["N", 0.3333, 0.5, 0.2185], ["N", 0.5, 0.8333, 0.2185], ["N", 0.5, 0.3333, 0.2185], ["N", 0.6667, 0.6667, 0.2185], ["N", 0.8333, 1.0, 0.2185], ["N", 0.6667, 0.1667, 0.2185], ["N", 0.8333, 0.5, 0.2185], ["N", 0.0, 0.8333, 0.2185], ["N", 1.0, 0.3333, 0.2185], ["H", 0.3333, 1.0, 0.2387], ["H", 0.1667, 0.1667, 0.2387], ["H", 0.3333, 0.5, 0.2387], ["H", 0.5, 0.8333, 0.2387], ["H", 0.6667, 0.6667, 0.2387], ["H", 0.6667, 0.1667, 0.2387], ["H", 0.8333, 0.5, 0.2387], ["H", 0.0, 0.8333, 0.2387], ["H", 1.0, 0.3333, 0.2387], ["O", 0.6514, 0.3287, 0.9602], ["O", 0.215, 0.2679, 0.9166], ["Y", 0.4267, 0.6566, 0.8828], ["Ba", 0.0787, 0.2295, 0.8752], ["Y", 0.0155, 0.8357, 0.6201], ["Y", 0.2135, 0.4734, 0.61], ["O", 0.6664, 0.6556, 0.8446], ["O", 0.4672, 0.624, 0.7306], ["Ba", 0.0869, 0.1655, 0.7468], ["Ba", 0.7134, 0.8299, 0.8041], ["Y", 0.932, 0.0904, 0.6098], ["O", 0.2708, 0.709, 0.6989], ["O", 0.3409, 0.659, 0.9648], ["O", 0.1853, 0.1837, 0.6994], ["O", 0.4595, 0.498, 0.595], ["Y", 0.085, 0.8967, 0.8291], ["O", 0.8241, 0.6868, 0.9079], ["O", 0.0263, 0.9877, 0.5907], ["O", 0.4024, 0.2836, 0.7477], ["Y", 0.7169, 0.8978, 0.6671], ["Y", 0.4666, 0.4949, 0.8315], ["O", 0.9143, 0.9842, 0.9116], ["O", 0.9675, 0.8842, 0.7414], ["Ba", 0.0637, 0.9045, 0.6924], ["Ba", 0.0392, 0.6189, 0.8871], ["Ba", 0.4396, 0.2973, 0.6292], ["O", 0.8146, 0.178, 0.5922], ["O", 0.0299, 0.0213, 0.9641], ["O", 0.3249, 0.0025, 0.7085], ["O", 0.255, 0.7545, 0.7611], ["O", 0.6485, 0.9041, 0.7553], ["O", 0.7362, 0.3517, 0.6456], ["Y", 0.4289, 0.1724, 0.7809], ["Y", 0.0116, 0.1697, 0.9389], ["Ba", 0.3678, 0.1905, 0.9463], ["O", 0.727, 0.8817, 0.5921], ["O", 0.4918, 0.5669, 0.9116], ["O", 0.6261, 0.2223, 0.7076], ["Y", 0.7362, 0.5741, 0.6712], ["Ba", 0.2088, 0.596, 0.8025], ["O", 0.1575, 0.8615, 0.9661], ["O", 0.8838, 0.526, 0.6969], ["O", 0.619, 0.8534, 0.8832], ["O", 0.9607, 0.9848, 0.6483], ["O", 0.2219, 0.3359, 0.6423], ["Y", 0.333, 0.8401, 0.6184], ["Y", 0.8002, 0.8254, 0.879], ["O", 0.484, 0.3555, 0.8038], ["O", 0.2056, 0.4147, 0.7674], ["Y", 0.9917, 0.8463, 0.9366], ["O", 0.4582, 0.9776, 0.9599], ["O", 0.2958, 0.4857, 0.8538], ["O", 0.9337, 0.8007, 0.7997], ["Y", 0.0977, 0.6222, 0.6679], ["Y", 0.2627, 0.7797, 0.9439], ["O", 0.6317, 0.6772, 0.6489], ["Y", 0.5608, 0.7167, 0.6123], ["O", 0.0487, 0.4038, 0.6791], ["O", 0.8369, 0.1781, 0.9628], ["O", 0.4558, 0.6201, 0.801], ["Y", 0.4103, 0.936, 0.6777], ["Y", 0.305, 0.4869, 0.9384], ["Y", 0.7268, 0.7774, 0.7359], ["O", 0.6742, 0.6151, 0.7647], ["Ba", 0.0831, 0.4958, 0.7332], ["O", 0.2538, 0.6261, 0.6412], ["O", 0.0312, 0.4967, 0.5932], ["O", 0.6462, 0.32, 0.5938], ["Y", 0.6835, 0.1007, 0.7354], ["Y", 0.812, 0.3022, 0.6814], ["Y", 0.4147, 0.2255, 0.7064], ["O", 0.0554, 0.6929, 0.8386], ["O", 0.8245, 0.1341, 0.6536], ["O", 0.5859, 0.9249, 0.7008], ["Y", 0.4341, 0.4891, 0.7653], ["O", 0.7744, 0.7659, 0.6947], ["O", 0.9683, 0.9705, 0.8512], ["O", 0.4694, 0.4604, 0.9633], ["O", 0.6219, 0.1943, 0.7677], ["O", 0.2721, 0.6403, 0.91], ["O", 0.1133, 0.2738, 0.5893], ["O", 0.847, 0.6676, 0.5938], ["O", 0.9594, 0.5748, 0.7704], ["Y", 0.6471, 0.1328, 0.6223], ["O", 0.9224, 0.6413, 0.6446], ["O", 0.6702, 0.8015, 0.9609], ["O", 0.1634, 0.3264, 0.966], ["O", 0.5214, 0.4081, 0.68], ["Ba", 0.7348, 0.4428, 0.7422], ["O", 0.0293, 0.5272, 0.9624], ["Y", 0.8544, 0.3642, 0.944], ["Y", 0.6578, 0.6159, 0.941], ["Ba", 0.3825, 0.5491, 0.6787], ["O", 0.17, 0.8329, 0.5932], ["O", 0.8467, 0.6717, 0.9635], ["Ba", 0.809, 0.5487, 0.811], ["Y", 0.845, 0.4841, 0.6109], ["O", 0.3604, 0.6859, 0.5916], ["O", 0.1512, 0.8318, 0.913], ["O", 0.8942, 0.2196, 0.7237], ["O", 0.9362, 0.3019, 0.9112], ["O", 0.5468, 0.8798, 0.6404], ["O", 0.1968, 0.8442, 0.6529], ["Ba", 0.6528, 0.9668, 0.93], ["Y", 0.4188, 0.7873, 0.7339], ["O", 0.4918, 0.0011, 0.5922], ["Y", 0.0623, 0.2177, 0.6694], ["Y", 0.0757, 0.8065, 0.7671], ["O", 0.2272, 0.9916, 0.7941], ["O", 0.4575, 0.0801, 0.6451]]}, "definitions": "The barrier for holes is the channel's valence edge less the insulator's, and that for electrons is the insulator's conduction edge less the channel's. By our own rule, the glass's valence edge passes over one filled level for every 20 anions, which in oxides usually puts it 0.2 to 0.7 eV under the highest, and with nitrogen can put it further. Its conduction edge passes over up to as many empty levels that are spread over fewer than ten atoms.", "run_times": ["r²SCAN and HSE06 on the channel's crystal (4 atoms): 11 s on 16 vCPUs (Intel Xeon).", "melt, quench and vibrations of the glass with PET-MAD, 6 runs (94 atoms): 1,695 to 3,672 s each on 4 vCPUs (AMD EPYC).", "r²SCAN relaxation of the glass in the DFT code, 6 runs (94 atoms): 184 to 677 s each on 16 vCPUs (Intel Xeon).", "levels of the glass in the DFT code, once with HSE06 and twice with dielectric-dependent PBE0, 6 runs (94 atoms): 364 to 770 s each on 16 vCPUs (Intel Xeon).", "melt and quench of the insulator on the channel with PET-MAD, 10 runs (278 atoms): 1,029 to 1,804 s each on 16 vCPUs (AMD EPYC).", "r²SCAN relaxation of the stack in the DFT code, 10 runs (368 atoms): 343 to 2,339 s each on 16 vCPUs (Intel Xeon)."]}